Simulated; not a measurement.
{"formula": "CaP3", "space_group": "P-1", "property": "orbital make-up of the electronic states", "method": {"name": "r²SCAN, with Löwdin's projections of the states", "program": "our DFT code", "known_error": "In our tests on 61 crystals, our DFT code and VASP agreed within 0.05 eV on a centre and 1 point on a share nine times in ten, but another choice of orbitals often changes a share by 10 to 60% of itself, and typically moves a centre by 0.1 eV, or by 0.3 for an early metal's d and 0.7 for a metal's p."}, "notes": ["Our DFT code projects the states on free atoms' orbitals, made orthogonal by Löwdin's method, and our own script averages over energy, so counts and shares are approximate.", "A shell's centre is the mean energy of the middle 80% of its filled states, over all its element's atoms, and its marks are the means around their 10% and 90% points. Its count includes its share of the bonds, so a formally empty shell has one too.", "Energies are from the Fermi level, and states are counted down to −17 eV. A shell may have gaps between its marks, so its centre is a mean and needn't be a level. Weight in a distant band can pull a mark far out, and the centre too.", "Densities of states are of both spins, and are converged to about 5%, except beside narrow peaks and in dips. Those at the Fermi level are averaged over about 0.1 eV, so beside a steep edge they take in its tail.", "The rest of the states lies in shells that aren't named, such as most elements' outer s, or in no orbital, as between the atoms. Most metals' empty p shells aren't projected on, so their neighbours' counts and shares take in part of that weight.", "The empty d shell of Ca is projected on for the shares, and not for the counts.", "The d shell of Ca is wide enough to take in part of the neighbours' states, so its weight at the Fermi level can be too high."], "caution": "The crystal's structure or ground state is in some doubt; see the notes after the results.", "values": {"filled_shells": {"P 3p": {"electrons_per_atom": 3.7, "centre_eV": -4.09, "lower_mark_eV": -9.5, "upper_mark_eV": -1.3}}, "states_at_the_fermi_level_per_eV_per_atom": 0.004, "mean_states_per_eV_per_atom_in_ranges_from_the_fermi_level": {"−1.5 to 0 eV": 0.32, "−0.3 to 0 eV": 0.038, "0 to 0.3 eV": 0.005, "0 to 1.5 eV": 0.16}, "shares_at_the_fermi_level_percent": {"P 3p": 81, "Ca 3d": 9, "the rest": 10}, "states_at_the_fermi_level_per_eV_per_atom_of_its_element": {"Ca 3d": 0.002, "P 3p": 0.004}}, "structure": {"cell": {"a": 5.59, "b": 5.658, "c": 5.684, "alpha": 69.71, "beta": 79.84, "gamma": 75.11}, "sites": [["Ca", "2i", 0.1771, 0.1405, 0.1449], ["P", "2i", 0.099, 0.2999, 0.5967], ["P", "2i", 0.3731, 0.675, 0.893], ["P", "2i", 0.4933, 0.3037, 0.4994]], "relaxed_in": "r²SCAN", "starting_structure": "a calculated one from the Materials Project"}, "ground_state": {"method": "r²SCAN", "program": "our DFT code", "energy_above_hull_meV_per_atom": 0, "magnetic_order": "none"}, "notes_on_the_results": {"notes": ["Within 1.5 eV of the Fermi level the density of states, per eV and atom and averaged over about 0.1 eV, is highest (0.69) at −1.15 eV. It stays above half of that from −1.48 to −0.88 eV. Within 1.5 eV of the Fermi level it is lowest (0.003) at +0.05 eV.", "The remaining notes are on the crystal's structure and ground state.", "The ground state's bands, in r²SCAN, touch or overlap only slightly, and that functional can close a real gap."]}, "run_times": {"this_property": ["Our DFT code, r²SCAN single point with density of states, 2 runs (8 atoms, 6×6×6 k-mesh, 2,028-point k-mesh for the density of states): 36 to 39 s each on 16 vCPUs (Intel Xeon).", "Of these, the runs added for the analysis of the shells used 10 vCPU-minutes.", "Of these, the runs added for the analysis of the Fermi level used 9.6 vCPU-minutes."]}}